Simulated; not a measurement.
{"formula": "LiZr3Ir4", "space_group": "I4/mmm", "property": "electric field gradients and quadrupole couplings", "method": {"name": "r²SCAN", "program": "dft", "known_error": "These runs use's own PAW data, which differ from the ground state's."}, "notes": ["The gradients are for atoms at rest. Vzz is the tensor's principal value of largest size. A coupling is the size of eQVzz/h, for the isotope's tabulated quadrupole moment Q (Stone, IAEA, INDC(NDS)-0833, 2021). A site's number counts its element's sites in the structure's order.", "Spin–orbit coupling is left out, which can move the gradients at and beside Ir. In our tests it moved some heavy elements' by next to nothing, and Bi's in Bi₂Se₃ by over half."], "caution": "Some of these results are doubtful; see the notes after them.", "structure": {"cell": {"a": 4.412, "c": 13.683}, "sites": [["Li", "2a", 0, 0, 0], ["Zr", "2b", 0, 0, 0.5], ["Zr", "4e", 0, 0, 0.2444], ["Ir", "8g", 0, 0.5, 0.1233]], "relaxed_in": "r²SCAN", "starting_structure": "a calculated one from the Alexandria database"}, "values": {"sites": {"Li": {"Vzz_1e21_V_per_m2": -0.03}, "Zr1": {"Vzz_1e21_V_per_m2": -4.08, "asymmetry": 0.0, "isotope": "91Zr", "quadrupole_coupling_size_MHz": 17.4, "highest_NQR_line_MHz": 5.21}, "Zr2": {"Vzz_1e21_V_per_m2": -2.57, "asymmetry": 0.0, "isotope": "91Zr", "quadrupole_coupling_size_MHz": 10.9, "highest_NQR_line_MHz": 3.28}, "Ir": {"Vzz_1e21_V_per_m2": 10.3, "asymmetry": 0.02, "Vzz_axis": "along c", "isotope": "191Ir", "quadrupole_coupling_size_MHz": 204, "highest_NQR_line_MHz": 102}}}, "ground_state": {"method": "r²SCAN", "program": "dft", "energy_above_hull_meV_per_atom": 31, "magnetic_order": "none"}, "notes_on_the_results": {"notes": ["By Löwdin's projections in the DFT code, Ir's d orbitals hold 8.07 electrons, and dxy + dx²−y² − (dxz + dyz)/2 − dz² is −0.10, with z along the axis of Vzz. These counts move charge from anions to cations, so they compare only between sites with like neighbours, and to about 0.03 electron. A positive imbalance makes Vzz more positive, but uneven p orbitals, which aren't counted, often outweigh it.", "The gradient at Ir is less sure than the known error says.", "At Li, Zr1 and Zr2, a coarser mesh of k-points may change the gradient by up to a quarter, or by 0.04 × 10²¹ V/m² where it is small.", "At Li the asymmetry comes out as 0.00, and 7Li's coupling and highest NQR line as 0.033 and 0.017 MHz. Only Vzz is given as a value, and it shows only that the gradient is near zero, since in a metal so small a one may be mostly the k-mesh's noise."]}, "run_times": {"this_property": ["r²SCAN single point with electric field gradients (8 atoms, 3,087 k-points): 49 s on 4 vCPUs (Intel Xeon).", "r²SCAN single point with electric field gradients on a coarser k-mesh as a check (8 atoms, 1,600 k-points): 50 s on 4 vCPUs (Intel Xeon).", "r²SCAN single point (8 atoms, 800 k-points): 22 s on 4 vCPUs (Intel Xeon).", "Together these used 8.1 vCPU-minutes."]}}